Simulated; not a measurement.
{"formula": "C8H6N4", "space_group": "P-1", "property": "refractive index and optical absorption", "method": {"name": "r²SCAN+rVV10 by independent particles, moved to HSE06's gap, without excitons, local fields, phonons or spin–orbit coupling", "program": "dft", "known_error": "In our tests on three crystals of molecules or rare-gas atoms the refractive index was 6 to 9% too high, partly because their relaxed cells are denser than the measured ones."}, "notes": ["Local fields, which are strong in a molecule or a molecular ion, would lower the index most along its bonds, and can halve the birefringence.", "The onsets rest on HSE06's gap, which is too narrow in such crystals, and leave out excitons, which lower a real edge and so take back much of that error, or reverse it. In our two tests, that gap lay 0.3 and 0.4 eV above the measured edge of absorption.", "Coordinates of k are in the reciprocal axes of the conventional cell.", "The remaining notes are on the crystal's structure and ground state.", "In a crystal of molecules, the gap in r²SCAN+rVV10 was typically 35 to 45% narrower than by G₀W₀ in our tests."], "structure": {"cell": {"a": 7.879, "b": 9.675, "c": 10.331, "alpha": 88.2, "beta": 71.58, "gamma": 72.56}, "sites": [["C", "2i", 0.0544, 0.2911, 0.434], ["C", "2i", 0.1352, 0.1211, 0.9099], ["C", "2i", 0.1945, 0.4678, 0.8124], ["C", "2i", 0.1995, 0.3634, 0.3903], ["C", "2i", 0.2043, 0.3598, 0.9061], ["C", "2i", 0.2119, 0.0196, 0.4108], ["C", "2i", 0.2349, 0.9143, 0.3108], ["C", "2i", 0.236, 0.5948, 0.832], ["C", "2i", 0.2527, 0.3721, 0.0228], ["C", "2i", 0.2803, 0.9862, 0.5206], ["C", "2i", 0.2815, 0.6089, 0.9484], ["C", "2i", 0.2884, 0.4998, 0.0422], ["C", "2i", 0.3293, 0.7682, 0.3181], ["C", "2i", 0.3153, 0.0057, 0.8697], ["C", "2i", 0.3732, 0.8413, 0.5263], ["C", "2i", 0.397, 0.734, 0.4271], ["H", "2i", 0.0141, 0.2862, 0.5451], ["H", "2i", 0.0679, 0.6433, 0.5922], ["H", "2i", 0.0348, 0.0902, 0.8725], ["H", "2i", 0.0802, 0.1368, 0.0216], ["H", "2i", 0.2315, 0.6782, 0.7597], ["H", "2i", 0.262, 0.2877, 0.094], ["H", "2i", 0.2631, 0.0693, 0.5955], ["H", "2i", 0.3166, 0.7048, 0.9674], ["H", "2i", 0.3246, 0.5147, 0.1323], ["H", "2i", 0.348, 0.6855, 0.2424], ["H", "2i", 0.4311, 0.8089, 0.6087], ["H", "2i", 0.4704, 0.6221, 0.437], ["N", "2i", 0.0823, 0.1205, 0.2543], ["N", "2i", 0.1152, 0.1457, 0.3708], ["N", "2i", 0.1151, 0.2979, 0.7376], ["N", "2i", 0.1521, 0.983, 0.2178], ["N", "2i", 0.1392, 0.4235, 0.7116], ["N", "2i", 0.1537, 0.2566, 0.8545], ["N", "2i", 0.3107, 0.4237, 0.3583], ["N", "2i", 0.4575, 0.915, 0.836]], "relaxed_in": "r²SCAN+rVV10", "starting_structure": "a measured one from the Crystallography Open Database"}, "values": {"refractive_index_at_long_wavelengths": 1.81, "electronic_permittivity": 3.29, "refractive_index_at_589_nm": 1.87, "refractive_index_at_589_nm_by_polarisation": {"at 41° from a": 1.62, "at 46° from b": 1.97, "at 45° from b": 1.99}, "birefringence_at_long_wavelengths": 0.325, "birefringence_at_589_nm": 0.374, "abbe_number": 20, "onset_of_direct_absorption_at_1_per_μm_eV": 4.27, "onset_above_band_gap_eV": 0.06, "onset_of_direct_absorption_at_10_per_μm_eV": 4.37, "direct_absorption_at_589_nm_per_μm": 0, "efficiency_of_an_ideal_solar_cell_0.5_μm_thick_by_direct_absorption_percent": 0.0}, "ground_state": {"method": "r²SCAN+rVV10", "program": "dft", "energy_above_hull_meV_per_atom": 307, "magnetic_order": "none"}, "notes_on_the_results": {"notes": ["Every transition is moved up by 0.77 eV, which makes the least direct gap 4.27 eV, as in HSE06. The band gap in HSE06 is 4.21 eV, and without phonons nothing is absorbed between the two.", "The transition across r²SCAN+rVV10's least direct gap, at a point near k = (0.22, −0.06, 0.35), is weak: its Kane energy 2|p|²/m is 0.08 eV, as a mean over polarisations. The first transition at that point whose mean Kane energy is 1 eV or more lies 0.43 eV higher.", "Some polarisation reaches 1 per μm at 4.27 eV, and at 4.40 eV all of them do, a spread of 0.13 eV. The first polarisation lies at 24° from b and the last at 45° from a, 81° apart.", "Up to 11 eV, the mean ε₂, smoothed by 0.1 eV, has peaks of 4.8 at 5.1 eV, 3.0 at 6.6 eV and 3.0 at 9.2 eV.", "The remaining notes are on the crystal's structure and ground state.", "Its volume ends 9% smaller than in the measured structure from which it began. The calculation leaves out thermal and zero-point expansion."]}, "run_times": {"this_property": ["HSE06 single point with band energies (72 atoms, 12 k-points, bands at 7 k-points): 53 s on 32 vCPUs (Intel Xeon).", "r²SCAN+rVV10 single point with independent-particle optics (72 atoms, 24 k-points, 289 bands, k·p interpolation between the k-points): 42 s on 16 vCPUs (AMD EPYC).", "r²SCAN+rVV10 single point with independent-particle optics (72 atoms, 24 k-points, 1 k-point for the optics, 101 empty bands): 50 s on 16 vCPUs (Intel Xeon).", "Together these used 53 vCPU-minutes."]}}